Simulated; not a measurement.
{"formula": "Cs3CaSn2F9", "space_group": "P-3m1", "property": "relaxed structure and formation energy", "method": {"name": "r²SCAN", "program": "dft", "known_error": "On oxides and halides in our tests, it missed measured formation enthalpies by 0.07 eV per atom and volumes by 1% on average. Its competing phases and elements may have used any of our builds. Put on one zero, their energies agreed within 0.13 meV per atom in nine of ten, but about one magnetic run in fifty ended in another state."}, "notes": ["A learned potential took the relaxation's first steps, and DFT finished it. No distortion of lower symmetry was looked for, except any that an order of spins or orbitals brings, so the crystal may be unstable against one.", "The values with spin–orbit coupling rest on a further run, with no atom moved. All the others leave it out.", "The hull is built from a list of measured and predicted phases of these elements, in the same method. Most of those were relaxed by a learned potential and then loosely by DFT, which in a few left the potential's cell as it was.", "A label such as Cs1 counts that element's sites, in the structure's order.", "The formation energy is relative to bcc Cs, fcc Ca, grey Sn and F₂ molecules.", "Our list of phases has no other structure of this formula, so none was compared.", "The gap of a halide in r²SCAN is typically 25 to 35% too narrow, by our tests.", "With spin–orbit coupling a gap in r²SCAN is usually too narrow, so it needn't be nearer the real one than the gap without."], "structure": {"cell": {"a": 6.595, "c": 8.074}, "sites": [["Cs", "1a", 0, 0, 0], ["Cs", "2d", "1/3", "2/3", 0.3345], ["Ca", "1b", 0, 0, 0.5], ["Sn", "2d", "1/3", "2/3", 0.8263], ["F", "3e", 0.5, 0, 0], ["F", "6i", 0.1605, 0.8395, 0.6606]], "relaxed_in": "r²SCAN", "before_relaxation": {"source": "a calculated one from the Alexandria database", "space_group": "P-3m1", "cell": {"a": 6.686, "c": 8.188}, "sites": [["Cs", "1a", 0, 0, 0], ["Cs", "2d", "1/3", "2/3", 0.3337], ["Ca", "1b", 0, 0, 0.5], ["Sn", "2d", "1/3", "2/3", 0.8263], ["F", "3e", 0.5, 0, 0], ["F", "6i", 0.161, 0.839, 0.6605]]}}, "values": {"formation_energy_eV_per_atom": -2.961, "energy_above_hull_meV_per_atom": 95, "cohesive_energy_eV_per_atom": 4.2, "band_gap_eV": 3.43, "gap_is_direct": false, "least_direct_gap_eV": 3.62, "density_g_per_cm3": 4.63, "volume_Å3_per_atom": 20.28, "magnetic_order": "none", "formation_energy_with_spin_orbit_eV_per_atom": -2.956, "band_gap_with_spin_orbit_eV": 3.18, "least_direct_gap_with_spin_orbit_eV": 3.34, "dimensions_of_bonding": 3, "is_polar": false, "nearest_neighbours_Å": {"Ca–F": 2.25, "Sn–F": 2.36, "Cs–F": 3.29}, "neighbours": {"Cs1": "12 F at 3.30 Å [CsF₁₂ cuboctahedron]", "Cs2": "12 F (3 at 3.29 and 9 at 3.30 Å) [CsF₁₂ cuboctahedron]", "Ca": "6 F at 2.25 Å [CaF₆ octahedron]", "Sn": "6 F (3 at 2.36 and 3 at 2.38 Å) [SnF₆ octahedron]", "F1": "2 Sn at 2.36 Å (180° apart) and 4 Cs at 3.30 Å", "F2": "1 Ca at 2.25 Å, 1 Sn at 2.38 Å and 4 Cs (1 at 3.29 and 3 at 3.30 Å)"}, "shortest_distances_of_other_pairs_Å": {"Cs–Sn": 3.97}, "lowest_mixture_of_other_formulas": [{"formula": "Cs2SnF6", "space_group": "P-3m1", "share_of_atoms": 0.6, "formation_energy_eV_per_atom": -3.016, "structure_is_from": "the Materials Project"}, {"formula": "CsCaF3", "space_group": "Pm-3m", "share_of_atoms": 0.333, "formation_energy_eV_per_atom": -3.74, "structure_is_from": "the Materials Project"}, {"formula": "Sn", "share_of_atoms": 0.067}], "energy_above_that_mixture_meV_per_atom": 95}, "notes_on_the_results": {"notes": ["Through its 6 F, Ca shares corners with 6 Sn. Through its 6 F, Sn shares corners with 3 Ca and 3 Sn (Sn–F–Sn 180°). That count leaves out Cs.", "No moments survive from a start with parallel spins.", "The band gap is indirect, from Γ to A. The least direct gap lies at Γ."]}, "run_times": {"relaxation_and_ground_state": ["The learned potential PET-MAD, first guess at the structure, which DFT may not use (15 atoms): 26 s on 4 vCPUs (Intel Xeon).", "r²SCAN single point, 3 runs (15 atoms): from 3 s (18 k-points) to 12 s (144 k-points) on 4 vCPUs, summing to 24 s.", "r²SCAN relaxation (15 atoms, 36 k-points, 4 steps): 7 s on 4 vCPUs (AMD EPYC).", "r²SCAN single point with band energies, 3 runs (15 atoms, 36 k-points): from 4 s (bands at 6 k-points) to 15 s (bands at 46 k-points) on 4 vCPUs, summing to 33 s.", "r²SCAN+SOC single point with band energies, 2 runs (15 atoms, 18 k-points): 8 s (with a search for the band edges over many further k-points) and 22 s (bands at 10 k-points) on 16 vCPUs (Intel Xeon).", "Together these used 14 vCPU-minutes."]}}